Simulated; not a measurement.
{"formula": "Y3Ga5O12", "space_group": "Ia-3d", "property": "infrared spectrum", "method": {"name": "r²SCAN, from the harmonic vibrations at Γ and the Born charges", "program": "dft", "known_error": "In our tests of r²SCAN on 200 measured infrared and Raman lines of 41 crystals, half of the frequencies were within 1.6% and nine in ten within 7%, soft ones worst, but no intensity was compared with a measurement."}, "notes": ["By symmetry, the optical modes are 3A1g + 8Eg + 14T2g, seen in Raman spectra alone; 17T1u, seen in infrared spectra alone; and 5A1u + 5A2g + 5A2u + 10Eu + 14T1g + 16T2u, seen in neither.", "The lines are at their harmonic, transverse frequencies. Stability away from Γ wasn't calculated. Intensities are areas, averaged over directions and for a mole of the formula as it's written. A relative one has the largest as 100, and is null where symmetry forbids the line. Only the main shares of the kinetic energy are given. A line with no motion named may still stretch bonds.", "The remaining notes are on the crystal's structure and ground state.", "The gap in r²SCAN is typically 20 to 30% too narrow, by our tests."], "structure": {"cell": {"a": 12.282}, "sites": [["Y", "24c", 0.125, 0, 0.25], ["Ga", "16a", 0, 0, 0], ["Ga", "24d", 0.375, 0, 0.25], ["O", "96h", 0.0276, 0.0552, 0.6499]], "relaxed_in": "r²SCAN", "starting_structure": "a measured one from the Crystallography Open Database"}, "values": {"infrared_active_lines": 17, "strongest_line_cm-1": 324, "its_intensity_km_per_mol": 4911, "total_intensity_km_per_mol": 13957, "highest_polar_longitudinal_frequency_cm-1": 717, "lines": [{"frequency_cm-1": 105, "symmetry": "T1u", "relative_intensity": 0, "raman_active": false, "kinetic_energy": "Y 64%, Ga 24%"}, {"frequency_cm-1": 111, "symmetry": "T1u", "relative_intensity": 0, "raman_active": false, "kinetic_energy": "Ga 75%, O 19%"}, {"frequency_cm-1": 112, "symmetry": "T2u", "relative_intensity": null, "raman_active": false, "kinetic_energy": "Y 46%, Ga 45%"}, {"frequency_cm-1": 127, "symmetry": "T2g", "relative_intensity": null, "raman_active": true, "kinetic_energy": "Y 65%, Ga 26%"}, {"frequency_cm-1": 131, "symmetry": "T1g", "relative_intensity": null, "raman_active": false, "kinetic_energy": "Y 70%, Ga 24%"}, {"frequency_cm-1": 132, "symmetry": "T1g", "relative_intensity": null, "raman_active": false, "kinetic_energy": "Y 84%"}, {"frequency_cm-1": 133, "symmetry": "Eg", "relative_intensity": null, "raman_active": true, "kinetic_energy": "Y 51%, Ga 35%"}, {"frequency_cm-1": 137, "symmetry": "A2u", "relative_intensity": null, "raman_active": false, "kinetic_energy": "Y 40%, Ga 33%, O 27%"}, {"frequency_cm-1": 139, "symmetry": "T2u", "relative_intensity": null, "raman_active": false, "kinetic_energy": "Ga 57%, Y 35%"}, {"frequency_cm-1": 145, "symmetry": "T1u", "relative_intensity": 4, "raman_active": false, "kinetic_energy": "Y 73%, Ga 22%"}, {"frequency_cm-1": 147, "symmetry": "A2g", "relative_intensity": null, "raman_active": false, "kinetic_energy": "Y 61%, Ga 26%"}, {"frequency_cm-1": 151, "symmetry": "Eu", "relative_intensity": null, "raman_active": false, "kinetic_energy": "Ga 76%, O 16%"}, {"frequency_cm-1": 156, "symmetry": "T2u", "relative_intensity": null, "raman_active": false, "kinetic_energy": "Ga 74%, Y 15%"}, {"frequency_cm-1": 157, "symmetry": "T1u", "relative_intensity": 0, "raman_active": false, "kinetic_energy": "Ga 55%, Y 33%"}, {"frequency_cm-1": 158, "symmetry": "T1g", "relative_intensity": null, "raman_active": false, "kinetic_energy": "Ga 66%, Y 21%"}, {"frequency_cm-1": 171, "symmetry": "T2u", "relative_intensity": null, "raman_active": false, "kinetic_energy": "Ga 53%, Y 42%"}, {"frequency_cm-1": 172, "symmetry": "T2g", "relative_intensity": null, "raman_active": true, "kinetic_energy": "Ga 54%, Y 27%, O 19%"}, {"frequency_cm-1": 177, "symmetry": "T2g", "relative_intensity": null, "raman_active": true, "kinetic_energy": "Ga 73%, O 21%"}, {"frequency_cm-1": 184, "symmetry": "Eu", "relative_intensity": null, "raman_active": false, "kinetic_energy": "Ga 61%, Y 35%"}, {"frequency_cm-1": 194, "symmetry": "T1g", "relative_intensity": null, "raman_active": false, "kinetic_energy": "Ga 60%, Y 23%, O 17%"}, {"frequency_cm-1": 200, "symmetry": "T1u", "relative_intensity": 0, "raman_active": false, "kinetic_energy": "Ga 82%"}, {"frequency_cm-1": 203, "symmetry": "T2g", "relative_intensity": null, "raman_active": true, "kinetic_energy": "Y 81%"}, {"frequency_cm-1": 216, "symmetry": "A1u", "relative_intensity": null, "raman_active": false, "kinetic_energy": "Ga 88%"}, {"frequency_cm-1": 227, "symmetry": "T1g", "relative_intensity": null, "raman_active": false, "kinetic_energy": "Y 82%"}, {"frequency_cm-1": 234, "symmetry": "T1u", "relative_intensity": 8, "raman_active": false, "kinetic_energy": "Ga 54%, O 23%, Y 23%"}, {"frequency_cm-1": 234, "symmetry": "T2u", "relative_intensity": null, "raman_active": false, "kinetic_energy": "Ga 66%, O 19%, Y 15%"}, {"frequency_cm-1": 238, "symmetry": "T2u", "relative_intensity": null, "raman_active": false, "kinetic_energy": "Ga 60%, O 30%"}, {"frequency_cm-1": 239, "symmetry": "T2g", "relative_intensity": null, "raman_active": true, "kinetic_energy": "Ga 52%, O 41%"}, {"frequency_cm-1": 241, "symmetry": "A2u", "relative_intensity": null, "raman_active": false, "kinetic_energy": "Y 48%, O 40%"}, {"frequency_cm-1": 243, "symmetry": "Eu", "relative_intensity": null, "raman_active": false, "kinetic_energy": "Y 42%, Ga 40%, O 18%"}, {"frequency_cm-1": 256, "symmetry": "T1u", "relative_intensity": 11, "raman_active": false, "kinetic_energy": "Ga 79%"}, {"frequency_cm-1": 258, "symmetry": "A1u", "relative_intensity": null, "raman_active": false, "kinetic_energy": "Ga 79%, O 21%"}, {"frequency_cm-1": 266, "symmetry": "T2u", "relative_intensity": null, "raman_active": false, "kinetic_energy": "Ga 59%, Y 28%"}, {"frequency_cm-1": 272, "symmetry": "T2g", "relative_intensity": null, "raman_active": true, "kinetic_energy": "O 70%, Ga 22%"}, {"frequency_cm-1": 273, "symmetry": "Eu", "relative_intensity": null, "raman_active": false, "kinetic_energy": "Ga 78%"}, {"frequency_cm-1": 283, "symmetry": "T1g", "relative_intensity": null, "raman_active": false, "kinetic_energy": "O 97%"}, {"frequency_cm-1": 283, "symmetry": "Eg", "relative_intensity": null, "raman_active": true, "kinetic_energy": "Y 40%, O 32%, Ga 27%"}, {"frequency_cm-1": 290, "symmetry": "A2g", "relative_intensity": null, "raman_active": false, "kinetic_energy": "Ga 45%, Y 37%, O 18%"}, {"frequency_cm-1": 296, "symmetry": "Eg", "relative_intensity": null, "raman_active": true, "kinetic_energy": "O 92%"}, {"frequency_cm-1": 300, "symmetry": "T1u", "relative_intensity": 10, "raman_active": false, "kinetic_energy": "O 59%, Ga 27%"}, {"frequency_cm-1": 307, "symmetry": "T1g", "relative_intensity": null, "raman_active": false, "kinetic_energy": "O 89%"}, {"frequency_cm-1": 313, "symmetry": "A2g", "relative_intensity": null, "raman_active": false, "kinetic_energy": "O 86%"}, {"frequency_cm-1": 319, "symmetry": "T1u", "relative_intensity": 8, "raman_active": false, "kinetic_energy": "O 85%"}, {"frequency_cm-1": 323, "symmetry": "A2u", "relative_intensity": null, "raman_active": false, "kinetic_energy": "O 50%, Ga 41%", "motion": "stretches Ga–O"}, {"frequency_cm-1": 324, "symmetry": "T1u", "relative_intensity": 100, "raman_active": false, "kinetic_energy": "O 50%, Ga 27%, Y 22%"}, {"frequency_cm-1": 326, "symmetry": "T2u", "relative_intensity": null, "raman_active": false, "kinetic_energy": "O 88%"}, {"frequency_cm-1": 333, "symmetry": "Eu", "relative_intensity": null, "raman_active": false, "kinetic_energy": "O 92%"}, {"frequency_cm-1": 335, "symmetry": "T2u", "relative_intensity": null, "raman_active": false, "kinetic_energy": "O 78%, Ga 21%"}, {"frequency_cm-1": 335, "symmetry": "T1g", "relative_intensity": null, "raman_active": false, "kinetic_energy": "O 93%"}, {"frequency_cm-1": 346, "symmetry": "T2g", "relative_intensity": null, "raman_active": true, "kinetic_energy": "O 83%, Ga 16%"}, {"frequency_cm-1": 351, "symmetry": "A1g", "relative_intensity": null, "raman_active": true, "kinetic_energy": "O 100%"}, {"frequency_cm-1": 351, "symmetry": "A2u", "relative_intensity": null, "raman_active": false, "kinetic_energy": "O 84%"}, {"frequency_cm-1": 354, "symmetry": "Eg", "relative_intensity": null, "raman_active": true, "kinetic_energy": "O 93%"}, {"frequency_cm-1": 367, "symmetry": "T1u", "relative_intensity": 35, "raman_active": false, "kinetic_energy": "O 74%, Ga 23%", "motion": "stretches Ga–O"}, {"frequency_cm-1": 370, "symmetry": "T1g", "relative_intensity": null, "raman_active": false, "kinetic_energy": "O 95%"}, {"frequency_cm-1": 372, "symmetry": "T1u", "relative_intensity": 34, "raman_active": false, "kinetic_energy": "O 71%, Ga 29%"}, {"frequency_cm-1": 382, "symmetry": "T2u", "relative_intensity": null, "raman_active": false, "kinetic_energy": "O 87%"}, {"frequency_cm-1": 389, "symmetry": "A1u", "relative_intensity": null, "raman_active": false, "kinetic_energy": "O 96%"}, {"frequency_cm-1": 390, "symmetry": "T2g", "relative_intensity": null, "raman_active": true, "kinetic_energy": "O 95%"}, {"frequency_cm-1": 395, "symmetry": "Eu", "relative_intensity": null, "raman_active": false, "kinetic_energy": "O 92%"}, {"frequency_cm-1": 409, "symmetry": "T2g", "relative_intensity": null, "raman_active": true, "kinetic_energy": "O 94%"}, {"frequency_cm-1": 409, "symmetry": "T1g", "relative_intensity": null, "raman_active": false, "kinetic_energy": "O 98%"}, {"frequency_cm-1": 417, "symmetry": "T1u", "relative_intensity": 0, "raman_active": false, "kinetic_energy": "O 90%"}, {"frequency_cm-1": 425, "symmetry": "Eg", "relative_intensity": null, "raman_active": true, "kinetic_energy": "O 84%, Ga 16%"}, {"frequency_cm-1": 444, "symmetry": "A2g", "relative_intensity": null, "raman_active": false, "kinetic_energy": "O 93%"}, {"frequency_cm-1": 464, "symmetry": "T2u", "relative_intensity": null, "raman_active": false, "kinetic_energy": "O 97%"}, {"frequency_cm-1": 470, "symmetry": "Eu", "relative_intensity": null, "raman_active": false, "kinetic_energy": "O 94%"}, {"frequency_cm-1": 475, "symmetry": "T1u", "relative_intensity": 1, "raman_active": false, "kinetic_energy": "O 88%"}, {"frequency_cm-1": 483, "symmetry": "T2u", "relative_intensity": null, "raman_active": false, "kinetic_energy": "O 90%", "motion": "stretches Ga–O"}, {"frequency_cm-1": 484, "symmetry": "Eg", "relative_intensity": null, "raman_active": true, "kinetic_energy": "O 99%"}, {"frequency_cm-1": 489, "symmetry": "T1g", "relative_intensity": null, "raman_active": false, "kinetic_energy": "O 93%"}, {"frequency_cm-1": 496, "symmetry": "T2g", "relative_intensity": null, "raman_active": true, "kinetic_energy": "O 96%"}, {"frequency_cm-1": 508, "symmetry": "T2u", "relative_intensity": null, "raman_active": false, "kinetic_energy": "O 91%"}, {"frequency_cm-1": 513, "symmetry": "Eu", "relative_intensity": null, "raman_active": false, "kinetic_energy": "O 86%"}, {"frequency_cm-1": 513, "symmetry": "T2g", "relative_intensity": null, "raman_active": true, "kinetic_energy": "O 90%", "motion": "stretches Ga–O"}, {"frequency_cm-1": 527, "symmetry": "A1g", "relative_intensity": null, "raman_active": true, "kinetic_energy": "O 100%"}, {"frequency_cm-1": 553, "symmetry": "A1u", "relative_intensity": null, "raman_active": false, "kinetic_energy": "O 84%, Ga 16%", "motion": "stretches Ga–O"}, {"frequency_cm-1": 574, "symmetry": "T1g", "relative_intensity": null, "raman_active": false, "kinetic_energy": "O 88%", "motion": "stretches Ga–O"}, {"frequency_cm-1": 587, "symmetry": "T1u", "relative_intensity": 34, "raman_active": false, "kinetic_energy": "O 89%", "motion": "stretches Ga–O"}, {"frequency_cm-1": 594, "symmetry": "T2g", "relative_intensity": null, "raman_active": true, "kinetic_energy": "O 90%", "motion": "stretches Ga–O"}, {"frequency_cm-1": 598, "symmetry": "T2u", "relative_intensity": null, "raman_active": false, "kinetic_energy": "O 89%", "motion": "stretches Ga–O"}, {"frequency_cm-1": 609, "symmetry": "T2g", "relative_intensity": null, "raman_active": true, "kinetic_energy": "O 88%", "motion": "stretches Ga–O"}, {"frequency_cm-1": 622, "symmetry": "T1u", "relative_intensity": 36, "raman_active": false, "kinetic_energy": "O 89%", "motion": "stretches Ga–O"}, {"frequency_cm-1": 637, "symmetry": "Eg", "relative_intensity": null, "raman_active": true, "kinetic_energy": "O 85%", "motion": "stretches Ga–O"}, {"frequency_cm-1": 640, "symmetry": "Eu", "relative_intensity": null, "raman_active": false, "kinetic_energy": "O 87%", "motion": "stretches Ga–O"}, {"frequency_cm-1": 657, "symmetry": "T2u", "relative_intensity": null, "raman_active": false, "kinetic_energy": "O 90%", "motion": "stretches Ga–O"}, {"frequency_cm-1": 670, "symmetry": "T1g", "relative_intensity": null, "raman_active": false, "kinetic_energy": "O 92%", "motion": "stretches Ga–O"}, {"frequency_cm-1": 684, "symmetry": "Eg", "relative_intensity": null, "raman_active": true, "kinetic_energy": "O 100%", "motion": "stretches Ga–O"}, {"frequency_cm-1": 687, "symmetry": "T1u", "relative_intensity": 3, "raman_active": false, "kinetic_energy": "O 90%", "motion": "stretches Ga–O"}, {"frequency_cm-1": 706, "symmetry": "Eu", "relative_intensity": null, "raman_active": false, "kinetic_energy": "O 96%", "motion": "stretches Ga–O"}, {"frequency_cm-1": 723, "symmetry": "T1g", "relative_intensity": null, "raman_active": false, "kinetic_energy": "O 98%", "motion": "stretches Ga–O"}, {"frequency_cm-1": 724, "symmetry": "T2u", "relative_intensity": null, "raman_active": false, "kinetic_energy": "O 97%", "motion": "stretches Ga–O"}, {"frequency_cm-1": 726, "symmetry": "A2u", "relative_intensity": null, "raman_active": false, "kinetic_energy": "O 99%", "motion": "stretches Ga–O"}, {"frequency_cm-1": 737, "symmetry": "A1u", "relative_intensity": null, "raman_active": false, "kinetic_energy": "O 87%", "motion": "stretches Ga–O"}, {"frequency_cm-1": 743, "symmetry": "A2g", "relative_intensity": null, "raman_active": false, "kinetic_energy": "O 89%", "motion": "stretches Ga–O"}, {"frequency_cm-1": 747, "symmetry": "A1g", "relative_intensity": null, "raman_active": true, "kinetic_energy": "O 100%", "motion": "stretches Ga–O"}, {"frequency_cm-1": 750, "symmetry": "T2g", "relative_intensity": null, "raman_active": true, "kinetic_energy": "O 89%", "motion": "stretches Ga–O"}]}, "ground_state": {"method": "r²SCAN", "program": "dft", "energy_above_hull_meV_per_atom": 0, "magnetic_order": "none"}, "notes_on_the_results": {"notes": ["The Born charges, as means over directions and each element's atoms, are 3.77 for Y, 3.00 for Ga and −2.19 for O. A flat surface's strongest phonon polariton, at which the permittivity is −1, lies at 672 cm⁻¹."]}, "run_times": {"this_property": ["r²SCAN DFPT Γ-point phonons, permittivity and Born charges with their ground state (80 atoms, 3×3×3 k-mesh, 3×3×3 k-mesh for the density and further k-points of its own for the field's response): 7.0 min on 16 vCPUs (AMD EPYC)."]}}